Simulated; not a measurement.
{"formula": "P2S7", "space_group": "P2_1/c", "property": "infrared spectrum", "method": {"name": "r²SCAN+rVV10, from the harmonic vibrations at Γ and the Born charges, with the response to a field in r²SCAN", "program": "dft", "known_error": "In our tests of r²SCAN on 200 measured infrared and Raman lines of 41 crystals, half of the frequencies were within 1.6% and nine in ten within 7%, soft ones worst, but no intensity was compared with a measurement."}, "notes": ["By symmetry, the optical modes are 27Ag + 27Bg, seen in Raman spectra alone; and 26Au + 25Bu, seen in infrared spectra alone.", "Only a few kinds of bond are examined in naming a mode's motion, so it may also stretch others.", "The lines are at their harmonic, transverse frequencies. Stability away from Γ wasn't calculated. Intensities are areas, averaged over directions and for a mole of the formula as it's written. A relative one has the largest as 100, and is null where symmetry forbids the line. Brackets give the direction of the field that is absorbed. Only the main shares of the kinetic energy are given.", "The remaining notes are on the crystal's structure and ground state.", "The gap in r²SCAN+rVV10 is typically 20 to 30% too narrow, by our tests."], "structure": {"cell": {"a": 6.506, "b": 10.755, "c": 12.64, "beta": 93.64}, "sites": [["P", "4e", 0.02, 0.1824, 0.1005], ["P", "4e", 0.3432, 0.7059, 0.8197], ["S", "4e", 0.0325, 0.6461, 0.8224], ["S", "4e", 0.0766, 0.2204, 0.9414], ["S", "4e", 0.1533, 0.6571, 0.1058], ["S", "4e", 0.2336, 0.0708, 0.1548], ["S", "4e", 0.2875, 0.6205, 0.3942], ["S", "4e", 0.404, 0.7404, 0.6605], ["S", "4e", 0.4476, 0.0969, 0.6187]], "relaxed_in": "r²SCAN+rVV10", "starting_structure": "a calculated one from the Materials Project"}, "values": {"infrared_active_lines": 51, "strongest_line_cm-1": 674, "its_intensity_km_per_mol": 1000, "total_intensity_km_per_mol": 2431, "highest_polar_longitudinal_frequency_cm-1": 706, "lines": [{"frequency_cm-1": 24, "symmetry": "Ag", "relative_intensity": null, "raman_active": true, "kinetic_energy": "S 78%, P 22%"}, {"frequency_cm-1": 36, "symmetry": "Bg", "relative_intensity": null, "raman_active": true, "kinetic_energy": "S 80%, P 20%"}, {"frequency_cm-1": 36, "symmetry": "Ag", "relative_intensity": null, "raman_active": true, "kinetic_energy": "S 85%"}, {"frequency_cm-1": 40, "symmetry": "Ag", "relative_intensity": null, "raman_active": true, "kinetic_energy": "S 79%, P 21%"}, {"frequency_cm-1": 42, "symmetry": "Au (∥ b)", "relative_intensity": 0, "raman_active": false, "kinetic_energy": "S 80%, P 20%"}, {"frequency_cm-1": 45, "symmetry": "Bu (⊥ b)", "relative_intensity": 0, "raman_active": false, "kinetic_energy": "S 88%"}, {"frequency_cm-1": 51, "symmetry": "Bg", "relative_intensity": null, "raman_active": true, "kinetic_energy": "S 92%"}, {"frequency_cm-1": 54, "symmetry": "Au (∥ b)", "relative_intensity": 0, "raman_active": false, "kinetic_energy": "S 91%"}, {"frequency_cm-1": 56, "symmetry": "Ag", "relative_intensity": null, "raman_active": true, "kinetic_energy": "S 86%"}, {"frequency_cm-1": 65, "symmetry": "Bu (⊥ b)", "relative_intensity": 0, "raman_active": false, "kinetic_energy": "S 83%, P 17%"}, {"frequency_cm-1": 65, "symmetry": "Bg", "relative_intensity": null, "raman_active": true, "kinetic_energy": "S 78%, P 22%"}, {"frequency_cm-1": 71, "symmetry": "Bu (⊥ b)", "relative_intensity": 0, "raman_active": false, "kinetic_energy": "S 98%"}, {"frequency_cm-1": 74, "symmetry": "Ag", "relative_intensity": null, "raman_active": true, "kinetic_energy": "S 96%"}, {"frequency_cm-1": 79, "symmetry": "Bg", "relative_intensity": null, "raman_active": true, "kinetic_energy": "S 84%, P 16%"}, {"frequency_cm-1": 81, "symmetry": "Au (∥ b)", "relative_intensity": 0, "raman_active": false, "kinetic_energy": "S 86%"}, {"frequency_cm-1": 88, "symmetry": "Bg", "relative_intensity": null, "raman_active": true, "kinetic_energy": "S 89%"}, {"frequency_cm-1": 89, "symmetry": "Au (∥ b)", "relative_intensity": 0, "raman_active": false, "kinetic_energy": "S 83%, P 17%"}, {"frequency_cm-1": 93, "symmetry": "Ag", "relative_intensity": null, "raman_active": true, "kinetic_energy": "S 87%"}, {"frequency_cm-1": 94, "symmetry": "Bu (⊥ b)", "relative_intensity": 0, "raman_active": false, "kinetic_energy": "S 88%"}, {"frequency_cm-1": 95, "symmetry": "Bg", "relative_intensity": null, "raman_active": true, "kinetic_energy": "S 97%"}, {"frequency_cm-1": 97, "symmetry": "Au (∥ b)", "relative_intensity": 0, "raman_active": false, "kinetic_energy": "S 100%"}, {"frequency_cm-1": 112, "symmetry": "Au (∥ b)", "relative_intensity": 0, "raman_active": false, "kinetic_energy": "S 94%"}, {"frequency_cm-1": 113, "symmetry": "Bg", "relative_intensity": null, "raman_active": true, "kinetic_energy": "S 89%"}, {"frequency_cm-1": 119, "symmetry": "Bg", "relative_intensity": null, "raman_active": true, "kinetic_energy": "S 93%"}, {"frequency_cm-1": 121, "symmetry": "Au (∥ b)", "relative_intensity": 0, "raman_active": false, "kinetic_energy": "S 91%"}, {"frequency_cm-1": 124, "symmetry": "Bu (⊥ b)", "relative_intensity": 0, "raman_active": false, "kinetic_energy": "S 95%"}, {"frequency_cm-1": 125, "symmetry": "Ag", "relative_intensity": null, "raman_active": true, "kinetic_energy": "S 97%"}, {"frequency_cm-1": 133, "symmetry": "Bu (⊥ b)", "relative_intensity": 2, "raman_active": false, "kinetic_energy": "S 96%"}, {"frequency_cm-1": 133, "symmetry": "Ag", "relative_intensity": null, "raman_active": true, "kinetic_energy": "S 97%"}, {"frequency_cm-1": 139, "symmetry": "Bu (⊥ b)", "relative_intensity": 2, "raman_active": false, "kinetic_energy": "S 94%"}, {"frequency_cm-1": 140, "symmetry": "Ag", "relative_intensity": null, "raman_active": true, "kinetic_energy": "S 92%"}, {"frequency_cm-1": 154, "symmetry": "Bg", "relative_intensity": null, "raman_active": true, "kinetic_energy": "S 90%"}, {"frequency_cm-1": 158, "symmetry": "Au (∥ b)", "relative_intensity": 0, "raman_active": false, "kinetic_energy": "S 91%"}, {"frequency_cm-1": 160, "symmetry": "Bg", "relative_intensity": null, "raman_active": true, "kinetic_energy": "S 94%"}, {"frequency_cm-1": 161, "symmetry": "Au (∥ b)", "relative_intensity": 0, "raman_active": false, "kinetic_energy": "S 94%"}, {"frequency_cm-1": 162, "symmetry": "Ag", "relative_intensity": null, "raman_active": true, "kinetic_energy": "S 95%"}, {"frequency_cm-1": 164, "symmetry": "Bu (⊥ b)", "relative_intensity": 0, "raman_active": false, "kinetic_energy": "S 95%"}, {"frequency_cm-1": 169, "symmetry": "Au (∥ b)", "relative_intensity": 0, "raman_active": false, "kinetic_energy": "S 88%"}, {"frequency_cm-1": 172, "symmetry": "Bg", "relative_intensity": null, "raman_active": true, "kinetic_energy": "S 90%"}, {"frequency_cm-1": 174, "symmetry": "Bg", "relative_intensity": null, "raman_active": true, "kinetic_energy": "S 95%"}, {"frequency_cm-1": 176, "symmetry": "Bu (⊥ b)", "relative_intensity": 4, "raman_active": false, "kinetic_energy": "S 88%"}, {"frequency_cm-1": 176, "symmetry": "Ag", "relative_intensity": null, "raman_active": true, "kinetic_energy": "S 88%"}, {"frequency_cm-1": 177, "symmetry": "Au (∥ b)", "relative_intensity": 0, "raman_active": false, "kinetic_energy": "S 95%"}, {"frequency_cm-1": 201, "symmetry": "Ag", "relative_intensity": null, "raman_active": true, "kinetic_energy": "S 78%, P 22%"}, {"frequency_cm-1": 207, "symmetry": "Bu (⊥ b)", "relative_intensity": 1, "raman_active": false, "kinetic_energy": "S 97%"}, {"frequency_cm-1": 207, "symmetry": "Ag", "relative_intensity": null, "raman_active": true, "kinetic_energy": "S 98%"}, {"frequency_cm-1": 208, "symmetry": "Bu (⊥ b)", "relative_intensity": 0, "raman_active": false, "kinetic_energy": "S 78%, P 22%"}, {"frequency_cm-1": 224, "symmetry": "Au (∥ b)", "relative_intensity": 0, "raman_active": false, "kinetic_energy": "S 65%, P 35%"}, {"frequency_cm-1": 226, "symmetry": "Bg", "relative_intensity": null, "raman_active": true, "kinetic_energy": "S 67%, P 33%"}, {"frequency_cm-1": 227, "symmetry": "Ag", "relative_intensity": null, "raman_active": true, "kinetic_energy": "S 68%, P 32%"}, {"frequency_cm-1": 227, "symmetry": "Bu (⊥ b)", "relative_intensity": 0, "raman_active": false, "kinetic_energy": "S 68%, P 32%"}, {"frequency_cm-1": 237, "symmetry": "Au (∥ b)", "relative_intensity": 0, "raman_active": false, "kinetic_energy": "S 91%"}, {"frequency_cm-1": 237, "symmetry": "Bg", "relative_intensity": null, "raman_active": true, "kinetic_energy": "S 91%"}, {"frequency_cm-1": 251, "symmetry": "Au (∥ b)", "relative_intensity": 0, "raman_active": false, "kinetic_energy": "S 74%, P 26%"}, {"frequency_cm-1": 251, "symmetry": "Bg", "relative_intensity": null, "raman_active": true, "kinetic_energy": "S 74%, P 26%"}, {"frequency_cm-1": 253, "symmetry": "Ag", "relative_intensity": null, "raman_active": true, "kinetic_energy": "S 74%, P 26%"}, {"frequency_cm-1": 254, "symmetry": "Bu (⊥ b)", "relative_intensity": 0, "raman_active": false, "kinetic_energy": "S 74%, P 26%"}, {"frequency_cm-1": 265, "symmetry": "Bu (⊥ b)", "relative_intensity": 4, "raman_active": false, "kinetic_energy": "S 79%, P 21%"}, {"frequency_cm-1": 267, "symmetry": "Au (∥ b)", "relative_intensity": 0, "raman_active": false, "kinetic_energy": "S 73%, P 27%"}, {"frequency_cm-1": 268, "symmetry": "Bg", "relative_intensity": null, "raman_active": true, "kinetic_energy": "S 73%, P 27%"}, {"frequency_cm-1": 268, "symmetry": "Ag", "relative_intensity": null, "raman_active": true, "kinetic_energy": "S 79%, P 21%"}, {"frequency_cm-1": 276, "symmetry": "Bu (⊥ b)", "relative_intensity": 0, "raman_active": false, "kinetic_energy": "S 83%, P 17%"}, {"frequency_cm-1": 276, "symmetry": "Au (∥ b)", "relative_intensity": 0, "raman_active": false, "kinetic_energy": "S 90%"}, {"frequency_cm-1": 277, "symmetry": "Bg", "relative_intensity": null, "raman_active": true, "kinetic_energy": "S 89%"}, {"frequency_cm-1": 279, "symmetry": "Ag", "relative_intensity": null, "raman_active": true, "kinetic_energy": "S 82%, P 18%"}, {"frequency_cm-1": 365, "symmetry": "Bu (⊥ b)", "relative_intensity": 4, "raman_active": false, "kinetic_energy": "S 95%", "motion": "stretches P–S"}, {"frequency_cm-1": 365, "symmetry": "Ag", "relative_intensity": null, "raman_active": true, "kinetic_energy": "S 95%", "motion": "stretches P–S"}, {"frequency_cm-1": 368, "symmetry": "Au (∥ b)", "relative_intensity": 2, "raman_active": false, "kinetic_energy": "S 94%", "motion": "stretches P–S"}, {"frequency_cm-1": 368, "symmetry": "Bg", "relative_intensity": null, "raman_active": true, "kinetic_energy": "S 94%", "motion": "stretches P–S"}, {"frequency_cm-1": 378, "symmetry": "Au (∥ b)", "relative_intensity": 0, "raman_active": false, "kinetic_energy": "S 51%, P 49%", "motion": "stretches P–S"}, {"frequency_cm-1": 379, "symmetry": "Bg", "relative_intensity": null, "raman_active": true, "kinetic_energy": "S 51%, P 49%", "motion": "stretches P–S"}, {"frequency_cm-1": 380, "symmetry": "Ag", "relative_intensity": null, "raman_active": true, "kinetic_energy": "S 50%, P 50%", "motion": "stretches P–S"}, {"frequency_cm-1": 380, "symmetry": "Bu (⊥ b)", "relative_intensity": 0, "raman_active": false, "kinetic_energy": "P 50%, S 50%", "motion": "stretches P–S"}, {"frequency_cm-1": 400, "symmetry": "Bg", "relative_intensity": null, "raman_active": true, "kinetic_energy": "S 90%"}, {"frequency_cm-1": 401, "symmetry": "Au (∥ b)", "relative_intensity": 0, "raman_active": false, "kinetic_energy": "S 91%"}, {"frequency_cm-1": 406, "symmetry": "Ag", "relative_intensity": null, "raman_active": true, "kinetic_energy": "S 84%, P 16%", "motion": "stretches S–S"}, {"frequency_cm-1": 406, "symmetry": "Bu (⊥ b)", "relative_intensity": 26, "raman_active": false, "kinetic_energy": "S 84%, P 16%", "motion": "stretches S–S"}, {"frequency_cm-1": 411, "symmetry": "Ag", "relative_intensity": null, "raman_active": true, "kinetic_energy": "S 96%", "motion": "stretches P–S"}, {"frequency_cm-1": 412, "symmetry": "Bu (⊥ b)", "relative_intensity": 0, "raman_active": false, "kinetic_energy": "S 97%", "motion": "stretches P–S"}, {"frequency_cm-1": 427, "symmetry": "Bg", "relative_intensity": null, "raman_active": true, "kinetic_energy": "S 97%", "motion": "stretches S–S"}, {"frequency_cm-1": 428, "symmetry": "Au (∥ b)", "relative_intensity": 0, "raman_active": false, "kinetic_energy": "S 97%", "motion": "stretches S–S"}, {"frequency_cm-1": 473, "symmetry": "Au (∥ b)", "relative_intensity": 0, "raman_active": false, "kinetic_energy": "S 87%", "motion": "stretches S–S"}, {"frequency_cm-1": 474, "symmetry": "Bg", "relative_intensity": null, "raman_active": true, "kinetic_energy": "S 88%", "motion": "stretches S–S"}, {"frequency_cm-1": 476, "symmetry": "Ag", "relative_intensity": null, "raman_active": true, "kinetic_energy": "S 94%", "motion": "stretches S–S"}, {"frequency_cm-1": 477, "symmetry": "Bu (⊥ b)", "relative_intensity": 1, "raman_active": false, "kinetic_energy": "S 95%", "motion": "stretches S–S"}, {"frequency_cm-1": 491, "symmetry": "Bu (⊥ b)", "relative_intensity": 43, "raman_active": false, "kinetic_energy": "S 57%, P 43%", "motion": "stretches P–S"}, {"frequency_cm-1": 492, "symmetry": "Ag", "relative_intensity": null, "raman_active": true, "kinetic_energy": "S 57%, P 43%", "motion": "stretches P–S"}, {"frequency_cm-1": 501, "symmetry": "Au (∥ b)", "relative_intensity": 7, "raman_active": false, "kinetic_energy": "S 51%, P 49%", "motion": "stretches P–S"}, {"frequency_cm-1": 505, "symmetry": "Bg", "relative_intensity": null, "raman_active": true, "kinetic_energy": "P 51%, S 49%", "motion": "stretches P–S"}, {"frequency_cm-1": 524, "symmetry": "Ag", "relative_intensity": null, "raman_active": true, "kinetic_energy": "P 56%, S 44%", "motion": "stretches P–S"}, {"frequency_cm-1": 526, "symmetry": "Bg", "relative_intensity": null, "raman_active": true, "kinetic_energy": "P 55%, S 45%", "motion": "stretches P–S"}, {"frequency_cm-1": 527, "symmetry": "Bu (⊥ b)", "relative_intensity": 0, "raman_active": false, "kinetic_energy": "P 60%, S 40%", "motion": "stretches P–S"}, {"frequency_cm-1": 529, "symmetry": "Au (∥ b)", "relative_intensity": 0, "raman_active": false, "kinetic_energy": "P 56%, S 44%", "motion": "stretches P–S"}, {"frequency_cm-1": 542, "symmetry": "Au (∥ b)", "relative_intensity": 4, "raman_active": false, "kinetic_energy": "P 60%, S 40%", "motion": "stretches P–S"}, {"frequency_cm-1": 543, "symmetry": "Bg", "relative_intensity": null, "raman_active": true, "kinetic_energy": "P 61%, S 39%", "motion": "stretches P–S"}, {"frequency_cm-1": 546, "symmetry": "Bu (⊥ b)", "relative_intensity": 5, "raman_active": false, "kinetic_energy": "P 60%, S 40%", "motion": "stretches P–S"}, {"frequency_cm-1": 547, "symmetry": "Ag", "relative_intensity": null, "raman_active": true, "kinetic_energy": "P 61%, S 39%", "motion": "stretches P–S"}, {"frequency_cm-1": 670, "symmetry": "Au (∥ b)", "relative_intensity": 34, "raman_active": false, "kinetic_energy": "P 56%, S 44%", "motion": "stretches P–S"}, {"frequency_cm-1": 671, "symmetry": "Ag", "relative_intensity": null, "raman_active": true, "kinetic_energy": "P 57%, S 43%", "motion": "stretches P–S"}, {"frequency_cm-1": 674, "symmetry": "Bu (⊥ b)", "relative_intensity": 100, "raman_active": false, "kinetic_energy": "P 57%, S 43%", "motion": "stretches P–S"}, {"frequency_cm-1": 677, "symmetry": "Bg", "relative_intensity": null, "raman_active": true, "kinetic_energy": "P 57%, S 43%", "motion": "stretches P–S"}, {"frequency_cm-1": 697, "symmetry": "Au (∥ b)", "relative_intensity": 0, "raman_active": false, "kinetic_energy": "P 62%, S 38%", "motion": "stretches P–S"}, {"frequency_cm-1": 700, "symmetry": "Ag", "relative_intensity": null, "raman_active": true, "kinetic_energy": "P 62%, S 38%", "motion": "stretches P–S"}, {"frequency_cm-1": 703, "symmetry": "Bg", "relative_intensity": null, "raman_active": true, "kinetic_energy": "P 62%, S 38%", "motion": "stretches P–S"}, {"frequency_cm-1": 706, "symmetry": "Bu (⊥ b)", "relative_intensity": 0, "raman_active": false, "kinetic_energy": "P 62%, S 38%", "motion": "stretches P–S"}]}, "ground_state": {"method": "r²SCAN+rVV10", "program": "dft", "energy_above_hull_meV_per_atom": 0, "magnetic_order": "none"}, "notes_on_the_results": {"notes": ["The Born charges, as means over directions and each element's atoms, are 2.56 for P and −0.73 for S. A line's dipole needn't follow from the mean Born charges, since their principal values run from 0.79 to 4.13 for P and from −2.80 to 0.73 for S."]}, "run_times": {"this_property": ["r²SCAN+rVV10 finite-difference Γ-point phonons with their ground state (36 atoms, 24 k-points): 11 min on 16 vCPUs (AMD EPYC).", "r²SCAN DFPT permittivity and Born charges with their ground state (36 atoms, 24 k-points, further k-points of its own for the field's response): 60 s on 16 vCPUs (AMD EPYC).", "Together these used 3.1 vCPU-hours."]}}